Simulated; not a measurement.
{"formula": "LaRu2RhGa4", "space_group": "R-3m", "property": "relaxed structure and formation energy", "method": {"name": "r²SCAN", "program": "dft", "known_error": "On alloys and other crystals with few anions or none in our tests, it missed measured formation enthalpies by 0.05 eV per atom and volumes by 1.5% on average. Its competing phases and elements may have used any of our builds. Put on one zero, their energies agreed within 0.13 meV per atom in nine of ten, but about one magnetic run in fifty ended in another state."}, "notes": ["A learned potential took the relaxation's first steps, and DFT finished it. No distortion of lower symmetry was looked for, except any that an order of spins or orbitals brings, so the crystal may be unstable against one.", "The hull is built from a list of measured and predicted phases of these elements, in the same method. Most of those were relaxed by a learned potential and then loosely by DFT, which in a few left the potential's cell as it was.", "In our tests the cohesive energies of 22 transition metals missed by 0.4 eV per atom on average, and a compound carries its elements' errors in proportion.", "The states at the Fermi level are averaged over about 0.1 eV.", "A label such as Ga1 counts that element's sites, in the structure's order.", "The formation energy is relative to double hcp La, hcp Ru, fcc Rh and α-Ga.", "Our list of phases has no other structure of this formula, so none was compared."], "structure": {"cell": {"a": 4.232, "c": 26.767}, "sites": [["La", "3a", 0, 0, 0], ["Ru", "6c", 0, 0, 0.2318], ["Rh", "3b", 0, 0, 0.5], ["Ga", "6c", 0, 0, 0.1322], ["Ga", "6c", 0, 0, 0.4065]], "relaxed_in": "r²SCAN", "before_relaxation": {"source": "a calculated one from the Alexandria database", "space_group": "R-3m", "cell": {"a": 4.279, "c": 26.645}, "sites": [["La", "3a", 0, 0, 0], ["Ru", "6c", 0, 0, 0.233], ["Rh", "3b", 0, 0, 0.5], ["Ga", "6c", 0, 0, 0.1316], ["Ga", "6c", 0, 0, 0.4049]]}}, "values": {"formation_energy_eV_per_atom": -0.529, "energy_above_hull_meV_per_atom": 88, "cohesive_energy_eV_per_atom": 4.69, "band_gap_eV": 0.0, "states_at_fermi_level_per_eV_per_atom": 0.69, "unenhanced_sommerfeld_coefficient_mJ_per_K2_per_mol_of_atoms": 1.64, "density_g_per_cm3": 8.67, "volume_Å3_per_atom": 17.3, "magnetic_order": "none", "dimensions_of_bonding": 3, "is_polar": false, "nearest_neighbours_Å": {"Rh–Ga": 2.5, "Ru–Ga": 2.56, "La–Ga": 3.13}, "neighbours": {"La": "6 Ga at 3.13 Å", "Ru": "7 Ga (3 at 2.56, 3 at 2.58 and 1 at 2.67 Å) and 3 Rh at 3.00 Å", "Rh": "8 Ga (2 at 2.50 and 6 at 2.61 Å) and 6 Ru at 3.00 Å", "Ga1": "4 Ru (3 at 2.58 and 1 at 2.67 Å), 3 Rh at 2.61 Å and 6 Ga (3 at 2.91 and 3 at 3.06 Å)", "Ga2": "1 Rh at 2.50 Å, 3 Ru at 2.56 Å, 3 Ga at 2.91 Å and 3 La at 3.13 Å"}, "shortest_distances_of_other_pairs_Å": {"La–Ru": 3.65}, "lowest_mixture_of_other_formulas": [{"formula": "LaRuRhGa2", "space_group": "I-4m2", "share_of_atoms": 0.625, "formation_energy_eV_per_atom": -0.723, "structure_is_from": "Alexandria"}, {"formula": "RuGa2", "space_group": "Fddd", "share_of_atoms": 0.375, "formation_energy_eV_per_atom": -0.439, "structure_is_from": "the Materials Project"}], "energy_above_that_mixture_meV_per_atom": 88}, "notes_on_the_results": {"notes": ["No lower state came from starting with parallel or opposed spins."]}, "run_times": {"relaxation_and_ground_state": ["The learned potential PET-MAD, first guess at the structure, which DFT may not use (8 atoms): 19 s on 4 vCPUs (Intel Xeon).", "r²SCAN single point, 8 runs (8 atoms): from 7 s (338 k-points, light settings) to 24 s (338 k-points, spin-polarised, light settings) on 4 vCPUs, summing to 1.9 min.", "r²SCAN single point, 4 runs (16 atoms, spin-polarised, light settings): from 10 s (169 k-points) to 21 s (196 k-points) on 16 vCPUs (AMD EPYC), summing to 63 s.", "r²SCAN relaxation (8 atoms, 338 k-points, 5 steps): 8 s on 16 vCPUs (AMD EPYC).", "r²SCAN single point with band energies (8 atoms, 392 k-points, bands at 180 k-points): 10 s on 16 vCPUs (AMD EPYC).", "Together these used 30 vCPU-minutes."]}}